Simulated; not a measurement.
{"formula": "IrSb3", "space_group": "Im-3", "property": "relaxed structure and ground state", "method": {"name": "vdW-DF-cx", "program": "VASP 6.6.1", "in_general": "The crystal is relaxed with density functional theory in VASP, a plane-wave PAW code, using vdW-DF-cx, a nonlocal van der Waals functional, with spin. DFT starts from a learned potential's guess (PET-MAD or PET-OMat) where that lies near the starting structure, and from the starting structure too where the guess goes far. A few collinear magnetic orders are tried wherever a moment survives, and the relaxation keeps the starting symmetry unless such an order lowers it. All this is at 0 K, for perfectly ordered crystals, without zero-point energy, spin–orbit coupling or a Hubbard U. VASP gives the energies, forces and stresses, and our own optimiser moves the atoms and the cell, with the stress corrected for the finite cutoff."}, "structure": {"cell": {"a": 9.302}, "sites": [["Ir", "8c", 0.25, 0.25, 0.25], ["Sb", "24g", 0, 0.1538, 0.3399]], "relaxed_in": "vdW-DF-cx", "starting_structure": "a measured one from the Crystallography Open Database", "before_relaxation": {"space_group": "Im-3", "cell": {"a": 9.249}, "sites": [["Ir", "8c", 0.25, 0.25, 0.25], ["Sb", "24g", 0, 0.157, 0.343]]}}, "values": {"volume_Å3_per_atom": 25.15, "density_g_per_cm3": 9.2, "formation_energy_eV_per_atom": -0.293, "band_gap_eV": 0.11, "least_direct_gap_eV": 0.11, "magnetic_order": "none"}, "measured": ["Measured at an unlisted temperature: a = 9.249 Å (Kjekshus and Pedersen, Acta Crystallographica 14, 1065, 1961; COD 2310426). The relaxed volume is 1.7% larger. In the measured cell, the relaxed fractional coordinates put every atom within 0.05 Å of its measured place."], "notes_on_the_results": {"notes": ["Relaxed IrSb₃: space group Im-3, 16 atoms in the primitive cell, 25.15 Å³ per atom, 9.20 g/cm³", "Neighbours: Ir has 6 Sb at 2.63 Å [octahedron, angles 85 to 95°]. Sb has 2 Ir at 2.63 Å and 2 Sb at 2.86 and 2.98 Å.", "Formation energy: −0.293 eV per atom, from fcc Ir (space group Fm-3m) and rhombohedral Sb (space group R-3m).", "Magnetism: no moments survive from a start with parallel spins.", "Band gap (vdW-DF-cx): 0.11 eV, direct, at Γ."]}, "run_times": {"this_calculation": ["VASP, vdW-DF-cx single point, 2 runs (16 atoms): 88 s (3×3×3 k-mesh, spin-polarised, light settings) and 2.6 min (4×4×4 k-mesh) on 32 vCPUs.", "The learned potential PET-OMat, finite-difference Hessian to precondition DFT's relaxation (16 atoms): 9 s on 4 vCPUs (AMD EPYC).", "VASP, vdW-DF-cx relaxation (16 atoms, 4×4×4 k-mesh, 3 steps): 5.3 min on 32 vCPUs (Intel Xeon).", "VASP, vdW-DF-cx single point with band energies (16 atoms, 4×4×4 k-mesh, bands at 29 k-points): 4.5 min on 32 vCPUs (Intel Xeon).", "Together these used 7.4 vCPU-hours."]}}